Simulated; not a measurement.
{"formula": "TaFe", "space_group": "R-3m", "property": "relaxed structure and formation energy", "method": {"name": "r²SCAN", "program": "dft", "known_error": "On magnetic metals in our tests, it missed measured formation enthalpies by 0.08 eV per atom and volumes by 2% on average. Its competing phases and elements may have used any of our builds. Put on one zero, their energies agreed within 0.13 meV per atom in nine of ten, but about one magnetic run in fifty ended in another state."}, "notes": ["A learned potential took the relaxation's first steps, and DFT finished it. No distortion of lower symmetry was looked for, except any that an order of spins or orbitals brings, so the crystal may be unstable against one.", "The values with spin–orbit coupling rest on a further run, with no atom moved and the spins started along c. All the others leave it out.", "The hull is built from a list of measured and predicted phases of these elements, in the same method. Most of those were relaxed by a learned potential and then loosely by DFT, which in a few left the potential's cell as it was.", "In our tests the cohesive energies of 22 transition metals missed by 0.4 eV per atom on average, and a compound carries its elements' errors in proportion.", "The states at the Fermi level are averaged over about 0.1 eV.", "A label such as Ta1 counts that element's sites, in the structure's order.", "The formation energy is relative to bcc Ta and ferromagnetic bcc Fe.", "The relaxed crystal is itself among the listed phases, one from the Materials Project.", "r²SCAN puts the magnetic metals Cr, Fe and Co too low in energy beside many of their compounds, so one that has been made can seem unstable, most of all where that element is among its competing phases. In our tests, the formation energies of CoSb, Co₂P, Zr₂Co, HfCo₂, FeGe, FeSi and Cr₃Si lay about 0.1 to 0.2 eV per atom above measured ones, but those of Pt's alloys with Cr or Fe (CrPt₃, FePt, FePt₃ and Fe₃Pt) lay about as far below.", "r²SCAN can give a metal moments that are too large, or that the real one lacks, and can choose the wrong order."], "values": {"formation_energy_eV_per_atom": -0.091, "energy_above_hull_meV_per_atom": 1, "cohesive_energy_eV_per_atom": 6.4, "band_gap_eV": 0.0, "states_at_fermi_level_per_eV_per_atom": 0.77, "unenhanced_sommerfeld_coefficient_mJ_per_K2_per_mol_of_atoms": 1.82, "density_g_per_cm3": 13.51, "volume_Å3_per_atom": 14.55, "magnetic_order": "antiferromagnetic", "kind_of_order_is_decided_in_this_method": true, "net_moment_μB_per_formula_unit": 0.0, "formation_energy_with_spin_orbit_eV_per_atom": -0.097, "band_gap_with_spin_orbit_eV": 0.0, "states_at_fermi_level_with_spin_orbit_per_eV_per_atom": 0.78, "dimensions_of_bonding": 3, "is_polar": false, "nearest_neighbours_Å": {"Fe–Fe": 2.42, "Ta–Fe": 2.58, "Ta–Ta": 2.59}, "neighbours": {"Ta1": "6 Fe at 2.58 Å and 6 Ta at 2.87 Å [icosahedron]", "Ta2 and Ta7": "6 Fe at 2.81 to 2.86 Å and 9 Ta at 2.84 to 3.13 Å", "Ta3": "12 Fe (3 at 2.78, 3 at 2.86 and 6 at 2.93 Å) and 4 Ta (1 at 2.78 and 3 at 2.95 Å)", "Ta4 and Ta5": "8 Ta at 2.59 to 3.13 Å and 6 Fe at 2.71 to 2.73 Å", "Ta6": "7 Ta (1 at 2.85, 3 at 2.87 and 3 at 2.96 Å) and 9 Fe (3 at 2.92 and 6 at 2.99 Å)", "Fe1": "6 Fe at 2.46 Å and 6 Ta at 2.86 Å [icosahedron]", "Fe2": "4 Fe (2 at 2.42 and 2 at 2.49 Å) and 8 Ta at 2.58 to 2.99 Å [icosahedron]", "Fe3": "5 Fe (2 at 2.44, 1 at 2.46 and 2 at 2.47 Å) and 7 Ta at 2.73 to 2.93 Å [icosahedron]"}, "lowest_mixture_of_other_formulas": [{"formula": "Ta7Fe6", "space_group": "R-3m", "share_of_atoms": 0.5, "formation_energy_eV_per_atom": -0.089, "structure_is_from": "the Materials Project"}, {"formula": "Ta6Fe7", "space_group": "R-3m", "share_of_atoms": 0.5, "formation_energy_eV_per_atom": -0.094, "structure_is_from": "the Materials Project"}], "energy_above_that_mixture_meV_per_atom": 1}, "structure": {"cell": {"a": 4.911, "c": 54.35}, "sites": [["Ta", "3a", 0, 0, 0], ["Ta", "6c", 0, 0, 0.0849], ["Ta", "6c", 0, 0, 0.174], ["Ta", "6c", 0, 0, 0.2253], ["Ta", "6c", 0, 0, 0.273], ["Ta", "6c", 0, 0, 0.3254], ["Ta", "6c", 0, 0, 0.4176], ["Fe", "3b", 0, 0, 0.5], ["Fe", "18h", 0.1642, 0.8358, 0.6273], ["Fe", "18h", 0.1675, 0.8325, 0.5368]], "relaxed_in": "r²SCAN", "before_relaxation": {"source": "a calculated one from the Materials Project", "space_group": "R-3m", "cell": {"a": 4.847, "c": 53.661}, "sites": [["Ta", "3a", 0, 0, 0], ["Ta", "6c", 0, 0, 0.0842], ["Ta", "6c", 0, 0, 0.1732], ["Ta", "6c", 0, 0, 0.2246], ["Ta", "6c", 0, 0, 0.2736], ["Ta", "6c", 0, 0, 0.3261], ["Ta", "6c", 0, 0, 0.4177], ["Fe", "3b", 0, 0, 0.5], ["Fe", "18h", 0.1629, 0.8371, 0.6273], ["Fe", "18h", 0.1664, 0.8336, 0.5371]]}}, "notes_on_the_results": {"notes": ["Another structure of this formula, one built by analogy with a form of TaRu, in space group Pm-3m, lies 42 meV per atom above the crystal."]}, "run_times": {"relaxation_and_ground_state": ["The learned potential PET-OMat, first guess at the structure, which DFT may not use (26 atoms): 20 s on 4 vCPUs (AMD EPYC).", "r²SCAN single point, 10 runs: from 31 s (26 atoms, 25 k-points, spin-polarised) to 1.7 min (26 atoms, 128 k-points, spin-polarised, light settings) on 4 vCPUs, summing to 11 min.", "r²SCAN single point, 6 runs (spin-polarised): from 11 s (26 atoms, 128 k-points, light settings) to 38 s (52 atoms, 64 k-points, light settings) on 16 vCPUs, summing to 2.8 min.", "r²SCAN single point, 6 runs (spin-polarised): from 3 s (26 atoms, 128 k-points, light settings) to 5 s (26 atoms, 338 k-points) on one H100 GPU, summing to 25 s.", "r²SCAN relaxation (26 atoms, 128 k-points, spin-polarised, 7 steps): 1.9 min on 4 vCPUs (AMD EPYC 9R45).", "r²SCAN relaxation (52 atoms, 64 k-points, spin-polarised, 5 steps): 70 s on 16 vCPUs (AMD EPYC).", "r²SCAN relaxation, 2 runs (26 atoms, 121 k-points, spin-polarised): 5 s (5 steps) and 7 s (7 steps) on one H100 GPU.", "r²SCAN single point, 30 runs (26 atoms, 128 k-points, spin-polarised, light settings): 2.3 to 5.8 min each on one H100 GPU, summing to 1.8 h.", "r²SCAN single point, 4 runs (26 atoms, 128 k-points, spin-polarised, light settings): 1.9 to 3.8 min each on 16 vCPUs, summing to 11 min.", "r²SCAN single point, 23 runs (26 atoms, 128 k-points, spin-polarised, light settings): 3.7 to 17 min each on 32 vCPUs, summing to 3.9 h.", "r²SCAN single point (26 atoms, 128 k-points, spin-polarised, light settings): 2.5 min on 4 vCPUs (Intel Xeon 6975P-C).", "r²SCAN single point, with its SCF unconverged, 32 runs (26 atoms, 128 k-points, spin-polarised, light settings): 3.3 to 18 min each on 16 vCPUs, summing to 4.5 h.", "r²SCAN single point, with its SCF unconverged, 10 runs (26 atoms, 128 k-points, spin-polarised, light settings): 12 to 83 min each on 4 vCPUs, summing to 6.2 h.", "r²SCAN single point with band energies (52 atoms, 169 k-points, bands at 58 k-points, spin-polarised): 2.1 min on 16 vCPUs (AMD EPYC).", "r²SCAN single point with density of states (52 atoms, 49 k-points, 392-point k-mesh for the density of states, spin-polarised): 54 s on 16 vCPUs (Intel Xeon 6975P-C).", "r²SCAN+SOC single point with density of states (52 atoms, 49 k-points, 392-point k-mesh for the density of states): 1.7 min on one H100 GPU.", "Together these used 227 vCPU-hours and 1.9 h of an H100."]}}